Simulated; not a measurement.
{"formula": "Rb2PtClF3", "space_group": "Amm2", "property": "effective masses", "method": {"name": "r²SCAN without spin–orbit coupling or phonons, as the bare bands' conductivity masses, averaged over each edge's carriers at 300 K", "program": "The DFT code and BoltzTraP2 26.3.1", "known_error": "We have no test on the edges of a gap that may lie between d levels, whose masses depend strongly on the functional."}, "notes": ["A carrier's mass is the harmonic mean over directions.", "The distance to the next band is the least at one k-point, among the states within 0.1 eV of the edge.", "Spin–orbit coupling on its heavy atoms can change the masses markedly.", "Values are capped at 50 mₑ. A heavier mass is only rough, and the interpolation's noise can make it far too light.", "Coordinates of k are in the reciprocal axes of the conventional cell.", "The remaining notes are on the crystal's structure and ground state.", "In our tests on compounds of Rh, Ir, Pd, Pt or Au with oxygen or a halogen, the gap in r²SCAN was typically 30 to 50% narrower than HSE06's, which may itself be too wide.", "With spin–orbit coupling a gap in r²SCAN is usually too narrow, so it needn't be nearer the real one than the gap without."], "values": {"electron_mass_mₑ": 1.9, "electron_masses_by_direction_mₑ": {"along c": 0.99, "along b": 1.9, "along a": 13}, "electron_density_of_states_mass_mₑ": 2.6, "effective_density_of_conduction_states_at_300_K_per_cm3": 1e+20, "conduction_bottom_at": "zone-boundary point k = (0, 1, 0)", "distance_to_the_next_conduction_band_eV": 2.31, "hole_mass_mₑ": 1.5, "hole_masses_by_direction_mₑ": {"along a": 0.5, "along c": "over 50", "along b": "over 50"}, "hole_density_of_states_mass_mₑ": 8.6, "effective_density_of_valence_states_at_300_K_per_cm3": 6.3e+20, "valence_top_at": "zone-boundary point k = (0.5, 0.5, 0.5)", "distance_to_the_next_valence_band_eV": 0.21}, "structure": {"cell": {"a": 3.874, "b": 9.842, "c": 8.251}, "sites": [["Rb", "4d", 0, 0.2189, 0], ["Pt", "2b", 0.5, 0, 0.2726], ["Cl", "2b", 0.5, 0, 0.5483], ["F", "2b", 0.5, 0, 0.0279], ["F", "4e", 0.5, 0.2019, 0.2649]], "relaxed_in": "r²SCAN", "starting_structure": "a calculated one from the Open Quantum Materials Database"}, "ground_state": {"method": "r²SCAN", "program": "dft", "energy_above_hull_meV_per_atom": 37, "magnetic_order": "none"}, "notes_on_the_results": {"notes": ["Holes, whose edge lies at the zone-boundary point k = (0.5, 0.5, 0.5): 0.50 mₑ along a, 230 along c and 520 along b, with a harmonic mean of 1.50. Their density-of-states mass, with all bands and valleys, is 8.58 mₑ. At the edge's own wavevector, the next band lies 0.36 eV lower. Among the states within 0.1 eV of the edge, that vertical distance falls to about 0.21 eV."]}, "run_times": {"this_property": ["r²SCAN single point with band energies, 2 runs (7 atoms, 54 k-points): 13 s (bands at 64 k-points) and 18 s (bands at 169 k-points) on 4 vCPUs (Intel Xeon).", "r²SCAN single point with band energies, 4 runs (7 atoms, 54 k-points): from 7 s (bands at 252 k-points) to 14 s (bands at 289 k-points) on 16 vCPUs, summing to 36 s.", "BoltzTraP2, band interpolation and Boltzmann transport (7 atoms, 5 bands, 734 irreducible k-points): 37 s on 4 vCPUs (Intel Xeon).", "Together these used 14 vCPU-minutes."]}}